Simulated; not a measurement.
{"formula": "Y3SnC", "space_group": "Pm-3m", "property": "electron–phonon coupling and superconductivity", "method": {"name": "Harmonic phonons and their coupling to the electrons by linear response in PBEsol, with spin–orbit coupling, and then the isotropic Eliashberg equations, with an assumed μ* of 0.13, the conventional value (arXiv:cond-mat/9604124), which we take at the phonons' root mean square energy", "program": "dft", "known_error": "In our tests on 11 heavy superconductors it gave 0.4 to 3.4 times the measured transition temperatures, and typically 0.8 times."}, "notes": ["The mesh of phonons stands for a supercell 14 Å wide. The electrons' smearing of 0.4 eV, with which the phonons were calculated, can hide a weak charge-density wave. For the sums over the Fermi surface, the phonons and their coupling were interpolated onto a much denser mesh.", "A transition temperature of zero means that none was found down to 0.1 K.", "It's in PBEsol since we don't run r²SCAN's linear response with spin–orbit coupling."], "caution": "Some of these results are doubtful; see the notes after them.", "structure": {"cell": {"a": 4.887}, "sites": [["Y", "3c", 0, 0.5, 0.5], ["Sn", "1a", 0, 0, 0], ["C", "1b", 0.5, 0.5, 0.5]], "relaxed_in": "r²SCAN", "starting_structure": "a calculated one from the Materials Project"}, "values": {"electron_phonon_coupling_lambda": 0.22, "lambda_by_the_element_that_moves": {"Y": 0.15, "Sn": 0.03, "C": 0.04}, "three_lowest_branches_share_of_lambda_percent": 16, "most_strongly_coupled_share_of_the_zone_that_gives_half_of_lambda_percent": 43, "superconducting_temperature_K": 0.0, "superconducting_temperature_at_other_mu_star_K": {"0.10": 0, "0.16": 0}, "superconducting_temperature_anisotropic_K": 0.0, "sommerfeld_coefficient_with_phonon_enhancement_mJ_per_K2_per_mol_of_formula_units": 6.0, "states_of_both_spins_at_fermi_level_per_eV_per_atom": 0.41, "plasma_energy_eV": 3.1, "root_mean_square_fermi_speed_1e6_m_per_s": 0.45, "coupling_weighted_logarithmic_mean_phonon_energy_meV": 19, "coupling_weighted_root_mean_square_phonon_energy_meV": 28, "lambda_times_mean_square_phonon_energy_meV2": 170, "phonon_energy_below_which_half_of_lambda_lies_meV": 18, "highest_phonon_energy_meV": 63}, "ground_state": {"method": "r²SCAN", "program": "dft", "energy_above_hull_meV_per_atom": 0, "magnetic_order": "none"}, "notes_on_the_results": {"notes": ["The values aren't for the structure given, but for the one to which it relaxes again in PBEsol without spin–orbit coupling, where its volume is 3.3% smaller.", "With an eighth of the points on the mesh for the Fermi surface, λ comes out within 1%. The full mesh's density of states is within 3% of the converged one. The phonons' own mesh wasn't refined. The phonons were calculated directly at none of the wavevectors that would double the primitive cell, so an instability there could be missed."]}, "run_times": {"this_property": ["PBEsol single point, 2 runs (5 atoms): 3 s (5×5×5 k-mesh) and 5 s (864 k-points) on 4 vCPUs (AMD EPYC).", "PBEsol relaxation (5 atoms, 500 k-points, 4 steps): 7 s on 4 vCPUs (AMD EPYC).", "PBEsol+SOC DFPT electron–phonon coupling with its ground state, Boltzmann resistivity and Eliashberg equations (5 atoms, 6×6×6 k-mesh, 3×3×3 q-mesh, 18×18×18 fine k- and q-mesh): 4.6 min on 60 vCPUs (Intel Xeon).", "Together these used 4.6 vCPU-hours."]}}